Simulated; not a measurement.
{"formula": "FeSO4·H2O", "space_group": "C2/c", "property": "the elastic constants, and the bulk, shear and Young's moduli", "method": {"name": "small strains, starting from the crystal as relaxed in rVV10", "program": "VASP 6.6.1", "run_in": "rVV10", "as_run": ["VASP strained the relaxed crystal, in rVV10."], "by_quantity": ["bulk modulus: rVV10, Hill's mean"], "in_general": "The cell is strained slightly along each independent direction, its atoms are relaxed, and the elastic constants are read from the stresses, in the ground state's own method and magnetic order. The moduli are Hill's means for a dense polycrystal at 0 K. They say how a perfect crystal gives at first, and nothing of when it yields or breaks. Our DFT code, VASP or ABINIT gives the forces and stresses, and our own scripts fit the constants to them. Outside our DFT code they also relax the atoms, and they correct VASP's stress for its cutoff."}, "notes": ["VASP strained the relaxed crystal, in rVV10."], "structure": {"cell": {"a": 7.044, "b": 7.645, "c": 7.633, "beta": 116.34}, "sites": [["Fe", "4c", 0.25, 0.25, 0], ["H", "8f", 0.086, 0.0297, 0.7066], ["S", "4e", 0, 0.4071, 0.25], ["O", "4e", 0, 0.8948, 0.25], ["O", "8f", 0.0113, 0.2971, 0.0941], ["O", "8f", 0.1944, 0.4758, 0.8374]], "relaxed_in": "rVV10", "starting_structure": "a measured one from the Crystallography Open Database"}, "values": {"bulk_modulus_in_GPa": 54, "shear_modulus_in_GPa": 25, "Young's_modulus_in_GPa": 65}, "notes_on_the_results": {"notes": ["Elastic constants in GPa (atoms relaxed under strains of about 1%, x along a and y in the plane of a and b): C₁₁ = 131, C₁₂ = 60.6, C₁₃ = 36.0, C₂₂ = 76.1, C₂₃ = 29.0, C₃₃ = 70.2, C₄₄ = 25.4, C₅₅ = 32.1, C₆₆ = 26.6, C₁₅ = −24.0, C₂₅ = −4.0, C₃₅ = −3.0, C₄₆ = 4.5.", "A polycrystal, by Hill's mean: bulk modulus 54.5 GPa, shear modulus 25.2 GPa, Young's modulus 65.4 GPa, Poisson's ratio 0.30."]}, "run_times": {"this_calculation": ["The learned potential PET-OMat, finite-difference Hessian to precondition DFT's relaxation, 9 runs (36 atoms): 9 to 16 s each on 4 vCPUs (AMD EPYC), summing to 2.0 min.", "VASP, rVV10 relaxation in a fixed cell for the elastic constants, 9 runs (36 atoms, 144 k-points, spin-polarised): from 47 min (3 steps) to 3.3 h (7 steps) on 32 vCPUs, summing to 14 h.", "VASP, rVV10 single point for the elastic constants (36 atoms, 144 k-points, spin-polarised): 20 min on 32 vCPUs (AMD EPYC).", "Together these used 461 vCPU-hours."]}}